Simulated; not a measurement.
{"formula": "Pr2Mo2C3", "space_group": "P2_1/c", "property": "optical response and colour of a metal", "method": {"name": "r²SCAN", "program": "our DFT code", "known_error": "In our tests on 21 metals, its reflectance near 633 nm missed the measured one by 4 percentage points in the median, but by 19 to 28 in copper, TiN and AuAl₂, and in an earlier test by 38 in VN."}, "notes": ["The spectrum is that of independent particles, without local fields or spin–orbit coupling. The free electrons' damping isn't calculated, but taken as 0.1 eV. The transitions between bands are smeared by 0.1 eV, and their lifetimes, which would smooth peaks and dips, are left out.", "A reflectance is a flat surface's at normal incidence, and the colour is that of its mirror reflection in daylight. They and ε are means over polarisations. The film is free-standing and has that mean ε, and the sunlight is AM1.5G. The sphere is far smaller than the wavelength, and a value for a range is a mean over photon energy.", "The 4f electrons of Pr are held in the core, so every transition from or to them is missing.", "The lowest plasmon is taken as the first energy at which ε₁ rises through zero with an ε₂ under 2, or under 5 if that zero is sharp. The strongest peak of energy loss can lie far higher. Over 8 eV ε₁ often grazes zero, so the plasmon can be many eV wide, and another zero could have counted. Its energy hasn't been tested against measurement.", "The remaining notes are on the crystal's structure and ground state.", "Pr is calculated as trivalent, with its 4f electrons held in the core, so their moment and levels are left out. Its PAW file is pslibrary's, regenerated with an added f projector that was set by agreement with VASP."], "values": {"unscreened_plasma_energy_of_free_electrons_eV": 1.96, "least_unscreened_plasma_energy_over_polarisations_eV": 1.73, "polarisation_of_plasmon_and_onset": "in the direction in which the crystal conducts best", "lowest_plasmon_eV": 12.77, "interband_onset_eV": null, "reflectance_percent": {"450 nm": 43, "550 nm": 45, "633 nm": 47, "650 nm": 48}, "permittivity_at_633_nm": {"ε1": 3.8, "ε2": 17}, "interband_ε2": {"0.5 eV": 48, "0.75 eV": 34, "1 eV": 29, "1.25 eV": 22, "1.5 eV": 20, "2 eV": 16, "3 eV": 13, "5 eV": 11}, "colour_CIELAB": {"L*": 73, "a*": 0, "b*": 2, "C*": 2}, "sunlight_absorbed_by_an_opaque_piece_percent": 50, "daylight_through_a_10_nm_film_percent": 29, "width_of_hyperbolic_range_eV": 0.0, "absorption_of_a_small_sphere_in_water_um2_per_um3": {"400 to 700 nm": 14, "700 to 1350 nm": 5.7}, "mean_interband_ε2_from_800_to_2500_nm": 29}, "structure": {"cell": {"a": 5.99, "b": 6.707, "c": 12.087, "beta": 112.03}, "sites": [["Pr", "4e", 0.185, 0.217, 0.0905], ["Pr", "4e", 0.2287, 0.0013, 0.3633], ["Mo", "4e", 0.32, 0.0052, 0.8809], ["Mo", "4e", 0.323, 0.7451, 0.1584], ["C", "4e", 0.0045, 0.1271, 0.859], ["C", "4e", 0.4377, 0.7159, 0.5114], ["C", "4e", 0.4659, 0.0126, 0.748]], "relaxed_in": "r²SCAN", "starting_structure": "a measured one from the Crystallography Open Database"}, "ground_state": {"method": "r²SCAN", "program": "our DFT code", "energy_above_hull_meV_per_atom": 0, "magnetic_order_without_4f_moments": "none"}, "notes_on_the_results": {"notes": ["The free electrons' plasma energy is 1.96 eV (2.3 nearly perpendicular to the bc plane, 1.8 at 9° from c and 1.7 along b). The plasmon is given for light polarised in the direction in which the crystal conducts best. That polarisation's ε₁ first rises through zero at 0.77 eV, but with an ε₂ of 37 that is too damped to count as a plasmon. The lowest zero that is sharp, or has little loss, is the plasmon at 12.77 eV.", "For light polarised in the direction in which the crystal conducts best, the ε₂ of the transitions between bands is already over 1 at 0.3 eV, the lowest energy that is looked at, so no onset is given. A clear window, in which it stays under 1 just above the plasmon, is looked for only where the plasmon lies under 5 eV.", "At 633 nm, depending on the polarisation, the reflectance runs from 46 to 48%, a contrast of 3 points by the unrounded values.", "The absorption of a small sphere of it in water has no strong, clear peak between 0.5 and 5 eV, but rises to 43 μm² per μm³ by 5 eV. The sphere's plasmon needs ε₁ near −3.5 and a small ε₂.", "From 4.97 eV to 5.78 eV, ε₁ is negative for one polarisation and positive for another, and that is the widest of several such stretches. But to count as hyperbolic it has to be larger in size than ε₂ in both, and no such range is 0.05 eV wide. Within that stretch it comes nearest at 5.34 eV, where ε is −1.2 + 10i perpendicular to the bc plane and 1.2 + 11i along c."]}, "run_times": {"this_property": ["Our DFT code, r²SCAN single point with independent-particle optics (28 atoms, 144 k-points, 72-point k-mesh for the optics, 339 bands, k·p interpolation between the k-points): 3.4 min on 16 vCPUs (AMD EPYC)."]}}